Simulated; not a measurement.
{"formula": "TiMn2AlC2", "space_group": "P6_3/mmc", "property": "magnetic ground state among collinear orders", "method": {"name": "r²SCAN", "program": "dft", "known_error": "On metals of V to Ni other than oxides and halides in our tests, it told rightly whether a magnet has a net moment or is an antiferromagnet in 82 of 96, made strong magnets' net moments 14% too large on average, and gave moments to 13 of 22 that have no magnetic order. Its competing phases and elements may have used any of our builds. Put on one zero, their energies agreed within 0.13 meV per atom in nine of ten, but about one magnetic run in fifty ended in another state."}, "notes": ["The moments are spins alone, and a site's is that within a sphere whose radius is about 0.4 of its atom's shortest bond.", "Plain r²SCAN's moments in the antiferromagnetic metals that we tested were about right where the measured ones are large, but 1 to 2 μB too high where those are about 2 μB or less. Plain r²SCAN also gives moments, small or large, to many metals that have no magnetic order."], "caution": "Some of these results are doubtful; see the notes after them.", "values": {"magnetic_order": "antiferromagnetic", "kind_of_order_is_decided_in_this_method": true, "net_moment_μB_per_formula_unit": 0.0, "site_moments_μB": {"Ti": [0.08, -0.08], "Mn": [2.08, -2.08], "C": [0.11, -0.11]}, "list_of_orders": [{"order": "the ground state's order (spins opposed in none of the Mn–Mn pairs at 2.93 Å, all at 4.18 Å and none at 4.92 Å)", "energy_meV_per_magnetic_atom": -36}, {"order": "parallel spins", "energy_meV_per_magnetic_atom": 0}, {"order": "spins opposed in none of the Mn–Mn pairs at 2.93 Å, half at 4.18 Å and half at 4.92 Å", "energy_meV_per_magnetic_atom": 15.4}, {"order": "spins opposed in none of the Mn–Mn pairs at 2.93 Å, all at 4.18 Å and all at 4.92 Å", "energy_meV_per_magnetic_atom": 33}]}, "structure": {"cell": {"a": 2.93, "c": 17.662}, "sites": [["Ti", "2a", 0, 0, 0], ["Mn", "4f", "1/3", "2/3", 0.1305], ["Al", "2b", 0, 0, 0.25], ["C", "4f", "1/3", "2/3", 0.5762]], "relaxed_in": "r²SCAN", "starting_structure": "a calculated one, made by putting other elements into a structure from the Materials Project or the Crystallography Open Database and relaxing it with the learned potential PET-OMat"}, "ground_state": {"method": "r²SCAN", "program": "dft", "energy_above_hull_meV_per_atom": 7}, "notes_on_the_results": {"notes": ["By their coarse meshes of k-points, the list's energies can be several meV off.", "Spins are parallel out to 2.93 Å, and opposed in all of the Mn–Mn pairs at 4.22 Å and in none at 4.91 Å. The spins form (001) layers 4.2 to 4.6 Å apart, two up and two down.", "This is the lowest state found from 15 collinear starts. The list's distances and energies, per Mn, are from rougher runs with fewer k-points, on the structure relaxed from parallel spins. With the two compared states relaxed and with the full k-points, this state lies 40 meV per Mn below parallel spins. The list leaves out further states, from +65 up."]}}